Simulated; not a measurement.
{"formula": "CoB", "space_group": "Pnma", "property": "dilute substitutional solute", "of": {"solute": "As"}, "method": {"name": "r²SCAN supercell, relaxed in a fixed cell and corrected for its strain", "program": "dft", "known_error": "In pure non-magnetic metals, plain r²SCAN missed 22 measured heats of solution by 0.13 eV on average and up to 0.5, 32 changes of volume by 0.6 Å³ and up to 3.8, with transition metals' the worst, and 18 bindings with a vacancy by 0.07 eV and up to 0.2, and all three heats at saturation were 0.3 to 0.7 eV too high; no compound was checked."}, "notes": ["One atom of As took the place of one of B or Co in a supercell of 96 atoms that repeats every 9.3 Å, and the atoms were relaxed in the fixed cell. Each of two unlike sites was calculated."], "caution": "Some of these results are doubtful; see the notes after them.", "structure": {"cell": {"a": 5.114, "b": 3.044, "c": 3.881}, "sites": [["Co", "4c", 0.1771, 0.25, 0.1275], ["B", "4c", 0.0323, 0.25, 0.6251]], "relaxed_in": "r²SCAN", "starting_structure": "a measured one from the Crystallography Open Database"}, "values": {"replaces": "B", "heat_of_solution_from_its_element_eV": 3.15, "chemical_potential_of_the_replaced_atom_for_that_heat_from_its_element_eV": -0.57, "heat_of_solution_at_saturation_eV": 3.57, "change_of_volume_Å3_per_solute_atom": 10.7}, "ground_state": {"method": "r²SCAN", "program": "dft", "energy_above_hull_meV_per_atom": 0, "magnetic_order": "none"}, "notes_on_the_results": {"notes": ["Its heat of solution on B is 3.15 eV, counted from black As (space group Cmce, not its usual form). That is for the growth of the host that favours the solute most, with a chemical potential, counted from the element at 0 K, of −0.57 eV for B, in equilibrium with elemental Co. The heat would be 5.11 eV on Co, in the growth that favours each. So those differences needn't be site preferences. The As prefers the site of B to that of Co by 2.54 eV where the host is grown poorest in B, and the site of B to that of Co by 1.39 eV where it is poorest in Co. At saturation the heat on B is 3.57 eV, with chemical potentials, counted from the elements at 0 K, of −0.42 eV for As and −0.57 eV for B, in equilibrium with elemental Co and solid CoAs₂ from the Materials Project. The higher the heat at saturation, the less dissolves.", "With the As on B, relaxing moves the nearest atoms: 2 B by 0.18 Å outwards; 7 Co by 0.12 Å outwards on average. The As ends 0.08 Å off the site, and as nearest neighbours has 2 B at 2.07 Å and 7 Co at 2.14 to 2.23 Å. By the cell's stress and the host's bulk modulus, each atom of As would swell the crystal by 10.7 Å³, or 142% of a mean atom's volume. For the fixed cell's strain, 0.11 eV has been taken off its energy there. For a large misfit, larger cells changed the heats by up to 0.2 eV in our three tests, and may change them by more. This state has no moments, and no run started with one on the solute.", "On Co the As would change the volume by +7.2 Å³, and has 7 B at 2.18 to 2.30 Å and 4 Co at 2.43 to 2.48 Å.", "No site between the atoms was calculated. Each cell was relaxed again after the As had been pushed 0.3 Å off its place, so that no symmetry could hold it. That gained no more than 0.02 eV. A lower form may still have been missed. Zero-point motion and the entropy of vibrations are left out.", "Only the neutral solute was calculated. The host's bands only touch or overlap slightly, so the real crystal may have a gap, and a charged solute may then cost less.", "The remaining notes are on the crystal's structure and ground state.", "The ground state's bands, in r²SCAN, touch or overlap only slightly, and that functional can close a real gap."]}, "run_times": {"this_property": ["Choice of a supercell: 2 s on 16 vCPUs (AMD EPYC).", "r²SCAN single point (8 atoms, 2,304 k-points): 17 s on 4 vCPUs (AMD EPYC).", "r²SCAN single point, 2 runs (8 atoms, 2,304 k-points): 17 to 21 s each on 4 vCPUs (AMD EPYC).", "r²SCAN single point, 4 runs (96 atoms): from 2.2 min to 5.0 min (both of those: 3×3×3 k-mesh, spin-polarised) on 16 vCPUs (AMD EPYC), summing to 15 min.", "r²SCAN relaxation in a fixed cell, 6 runs (96 atoms, 3×3×3 k-mesh): from 79 s to 2.1 min (both of those: 5 steps) on 16 vCPUs (AMD EPYC), summing to 11 min.", "Together these used 7.0 vCPU-hours.", "Its runs, timed or not, include those on the perfect crystal, but not any shared ones behind its elements' energies and its competing phases."]}}